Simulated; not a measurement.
{"subject": "Diffusion of one Mn adatom on graphene", "series": ["Adatoms on graphene, in which the adatom changes", "Mn adatoms on free-standing monolayers, in which the monolayer changes"], "substrate": "The cell has C₅₀ and one adatom, in 12.27 × 12.27 Å at 60°, and is 15.5 Å high. The sheet is free-standing, with no atom held, and its unstrained r²SCAN+rVV10 lattice constant is 2.455 Å. The clean slab was relaxed in each semilocal method, also from one random shake, which found nothing lower by over 0.02 eV.", "method": {"r²SCAN+rVV10": "Plane-wave PAW in our DFT code, with a cutoff of 510 eV (the middle of a smooth one), 4 × 4 k-points centred on Γ, Gaussian smearing of 0.05 eV extrapolated to zero, and a dipole correction. Spin is collinear, with a free moment. Each site and saddle is converged to 0.03 eV/Å on DFT's own forces, and each saddle's DFT curvature along its path is negative or nearly zero, unless a doubt says otherwise. Forces had an SCF tolerance of 1e-6 eV an atom, which is looser than the default. Each energy had the default, and the program's search for lower electronic states.", "rev-vdW-DF2": "Converged in the same way at its own lattice constant (+0.4%), with a cutoff of 420 eV. r²SCAN+rVV10's points didn't give its barriers, so it had a search of its own, from those paths.", "PBEsol": "Converged in the same way at its own lattice constant (+0.2%), with a cutoff of 420 eV. Its points began at r²SCAN+rVV10's, and it had no search of its own for other sites or paths.", "search": "The learned potential PET-OMat-S v1.0.0, corrected to this case's 16 r²SCAN+rVV10 points, proposed the structures. From 4 unlike places it found 1 site and traced 2 paths between sites. Exchange with the surface's atoms isn't covered. Every energy here is DFT's, but which sites a saddle joins, and the stability of each point in other directions, rest on that corrected potential.", "left_out": "The energies have no zero-point or thermal part, and no spin–orbit coupling. The cell is neutral, and the surface has no defects but those named."}, "known_errors": ["Against 87 measured barriers on flat faces, mostly of metals, r²SCAN+rVV10's median error is 26% (0.08 eV), more often too high than too low, which misses our mark of 20%. Between cases that share an adatom or a substrate and differ by over 0.1 eV, it has the right order in 169 of 186 pairs, with a mean error of 47% of the mean difference. The measurements have errors too, and those of different laboratories sometimes differ severalfold. Only 9 of them aren't on metals (Ge(001), Si(001), TiO2(110), graphene), and there the median error is 31% (0.09 eV), or 26% in PBEsol.", "Against 26 measured adsorption energies of metal atoms, nearly all on metals, r²SCAN+rVV10's median error is 26% (0.53 eV; always guessing the measured median gives 15%), and it binds too strongly in 21. That misses our mark of 10%.", "A harder search from other starts, begun on another potential, was made for 10 random cases of this sort. It changed 1 of 8 barriers by over 0.03 eV (+0.03 eV), and 1 more had a value in only one of the searches. Rearranged structures are only met by chance, and it met one over 0.1 eV below the usual search's lowest in none of those cases. In one its lowest site was 0.4 eV (15%) higher.", "In 5 random cases on sheets, a wider cell changed barriers by a mean of 0.01 eV (2% of their mean size) and at most 0.02 eV, and adsorption energies by a mean of 0.03 eV (1% of their mean size) and at most 0.08 eV. In 1 case the larger cell gave no barrier."], "meanings": "An adsorption energy is from the clean slab and the free atom, and is negative where the atom binds. A barrier for hopping is the highest saddle on the lowest route that was found from the adatom's lowest site to a copy of it, less that site's energy. A structure counts as rearranged, and not as a site, if an atom of the slab has left its place, or if the adatom lies over 2 Å below where it would touch the slab from above (by covalent radii).", "energies_eV": {"barrier for hopping, in the easiest direction": {"r²SCAN+rVV10": 0.125, "rev-vdW-DF2": 0.04, "PBEsol": 0.119}, "adsorption energy": {"r²SCAN+rVV10": -0.407, "rev-vdW-DF2": -0.196, "PBEsol": -0.48}}, "agreement_between_methods": ["The barrier for hopping spans 0.085 eV among these 3 methods, or 90% of their mean size.", "The adsorption energy spans 0.284 eV among these 3 methods, or 79% of their mean size.", "They agree on the sign of each energy that more than one of them gives."], "second_code": "r²SCAN+rVV10 single points in VASP, on our DFT code's structures in that functional, at 600 eV and with its own PAW datasets, put the barrier for hopping in the easiest direction at 0.126 eV. That is +0.001 eV (+0%) from our DFT code's, and VASP's largest force on a free atom is 0.05 eV/Å.", "rates_per_second": {"about": "At 25, 100, 250 and 400 °C, for crossing one copy of that saddle from the site that its barrier counts from, by transition-state theory with no tunnelling or recrossing. The prefactors haven't been checked against measurements, and an error of 0.1 eV in a barrier changes a rate 49-fold at 25 °C and 5.6-fold at 400 °C.", "hopping, in the easiest direction": {"prefactor": "6.2e12, 7.8e12, 1.1e13, 1.4e13 (assumed to be kT/h, so these rates may be tenfold off or more)", "note": "The barrier is under 3 kT from 25 °C in rev-vdW-DF2, and from 250 °C in r²SCAN+rVV10 and PBEsol. The motion is then no longer by separate hops, and the rate is only a scale.", "r²SCAN+rVV10": "4.8e10, 1.6e11, 6.8e11, 1.6e12", "rev-vdW-DF2": "1.3e12, 2.2e12, 4.5e12, 7.0e12", "PBEsol": "6.0e10, 1.9e11, 7.8e11, 1.8e12", "fastest_over_slowest": "27, 14, 6.6, 4.3"}}, "routes_in_r²SCAN+rVV10": {"barrier for hopping, in the easiest direction": "Routes of this height span the whole plane. On the corrected potential one of them has 1 move, of 2.5 Å, and advances by (2.5, 0.0) Å."}, "sites_and_saddles_in_r²SCAN+rVV10": {"lowest site": {"place": "a hexagon's centre", "nearest_neighbours_A": "1 C at 2.49, 5 C at 2.50", "height_over_the_clean_slab's_outermost_atom_A": 2.04, "most_displaced_atom_of_the_slab": "C, by 0.02 Å", "adatom's_Bader_charge_e": 0.65, "adatom's_Hirshfeld_moment_muB": 5.49, "cell's_moment_muB": 5.75, "change_in_the_work_function_eV": -0.79, "atoms_around_the_adatom_A": "Mn 0.00 0.00 0.00; C 1.24 0.71 -2.05; C -1.24 -0.71 -2.05; C 0.00 1.43 -2.06; C -1.24 0.71 -2.06; C 0.00 -1.43 -2.06; C 1.24 -0.72 -2.06; C 2.46 1.42 -2.04; C -2.46 -1.42 -2.04; C 0.00 2.84 -2.04; C 2.46 -1.42 -2.04; C -2.46 1.42 -2.04; C 0.00 -2.84 -2.04"}, "saddle of the hop": {"energy_over_the_lowest_site_eV": 0.125, "place": "a bond's middle", "nearest_neighbours_A": "2 C at 2.30", "height_over_the_clean_slab's_outermost_atom_A": 2.16, "most_displaced_atom_of_the_slab": "C, by 0.02 Å", "adatom's_Bader_charge_e": 0.64, "adatom's_Hirshfeld_moment_muB": 5.5, "cell's_moment_muB": 5.75, "change_in_the_work_function_eV": -0.86, "adatom's_rough_share_of_the_motion_along_the_path": 0.97, "atoms_around_the_adatom_A": "Mn 0.00 0.00 0.00; C 0.00 0.70 -2.19; C 0.00 -0.73 -2.18; C 1.23 1.41 -2.18; C -1.24 1.41 -2.18; C 1.23 -1.44 -2.18; C -1.24 -1.44 -2.18; C 2.46 0.70 -2.17; C -2.46 0.70 -2.17; C 2.46 -0.73 -2.17; C -2.46 -0.73 -2.17; C 1.23 2.83 -2.17; C -1.23 2.83 -2.17; C 1.23 -2.86 -2.17; C -1.23 -2.86 -2.17; C 0.00 3.53 -2.17; C 0.00 -3.56 -2.17"}}, "in_the_other_searches": {"rev-vdW-DF2": {"lowest site": {"place": "a hexagon's centre", "nearest_neighbours_A": "2 C at 2.52, 4 C at 2.53", "size_of_the_adatom's_moment_muB": 5.29}, "saddle of the easiest hop": {"place": "0.5 Å from the site above C", "nearest_neighbours_A": "1 C at 2.28, 1 C at 2.54, 1 C at 2.56", "size_of_the_adatom's_moment_muB": 5.24}}}, "clean_surface": {"work_function_eV": {"r²SCAN+rVV10": 4.27, "rev-vdW-DF2": 4.4, "PBEsol": 4.31}}, "free_atom": {"moment_muB": {"r²SCAN+rVV10": 5.0, "rev-vdW-DF2": 5.0, "PBEsol": 5.0}}, "run_times": ["r²SCAN+rVV10 scan of a sheet's lattice constant in our DFT code (2 atoms): 6 s on 8 vCPUs (AMD EPYC).", "r²SCAN+rVV10 relaxation of a clean slab in our DFT code (50 atoms): 67 s on 16 vCPUs (AMD EPYC).", "search for sites and paths on the learned potential PET-OMat-S v1.0.0 (51 atoms): 54 s on 8 vCPUs (AMD EPYC).", "r²SCAN+rVV10 single points that steer the search in our DFT code, 2 runs (51 atoms): 171 to 217 s each on 16 vCPUs (Intel Xeon).", "search for sites and paths on the learned potential PET-OMat-S v1.0.0, corrected to the DFT points so far, 7 runs (51 atoms): 48 to 107 s each on 8 vCPUs (AMD EPYC, Intel Xeon).", "r²SCAN+rVV10 points that settle a minimum, and its search for lower states, in our DFT code (51 atoms): 683 s on 16 vCPUs (Intel Xeon).", "r²SCAN+rVV10 points that settle a saddle, and its search for lower states, in our DFT code, 2 runs (51 atoms): 386 to 393 s each on 16 vCPUs (Intel Xeon).", "r²SCAN+rVV10 single point of a clean slab, with the search for lower states, in our DFT code (50 atoms): 67 s on 16 vCPUs (AMD EPYC).", "r²SCAN+rVV10 states of a free atom in our DFT code (1 atoms): 39 s on 8 vCPUs (AMD EPYC).", "r²SCAN+rVV10 single points for the adatom's vibrations in our DFT code, 2 runs (51 atoms): 198 to 201 s each on 16 vCPUs (AMD EPYC).", "rev-vdW-DF2 scan of a sheet's lattice constant in our DFT code (2 atoms): 8 s on 8 vCPUs (AMD EPYC).", "rev-vdW-DF2 relaxation of a clean slab in our DFT code, 2 runs (50 atoms): 6 to 47 s each on 16 vCPUs (AMD EPYC).", "rev-vdW-DF2 single point of a clean slab, with the search for lower states, in our DFT code (50 atoms): 43 s on 16 vCPUs (AMD EPYC).", "rev-vdW-DF2 states of a free atom in our DFT code (1 atoms): 22 s on 8 vCPUs (AMD EPYC).", "rev-vdW-DF2 points that settle a minimum, and its search for lower states, in our DFT code, 2 runs (51 atoms): 134 to 163 s each on 16 vCPUs (AMD EPYC, Intel Xeon).", "rev-vdW-DF2 points that settle a saddle, and its search for lower states, in our DFT code, 3 runs (51 atoms): 141 to 449 s each on 16 vCPUs (AMD EPYC, Intel Xeon, Intel Xeon Platinum 8488C).", "rev-vdW-DF2 single points that steer the search in our DFT code (51 atoms): 42 s on 16 vCPUs (AMD EPYC).", "PBEsol scan of a sheet's lattice constant in our DFT code (2 atoms): 5 s on 8 vCPUs (AMD EPYC).", "PBEsol relaxation of a clean slab in our DFT code, 2 runs (50 atoms): 5 to 38 s each on 16 vCPUs (AMD EPYC).", "PBEsol single point of a clean slab, with the search for lower states, in our DFT code (50 atoms): 46 s on 16 vCPUs (AMD EPYC).", "PBEsol states of a free atom in our DFT code (1 atoms): 10 s on 8 vCPUs (AMD EPYC).", "PBEsol points that settle a minimum, and its search for lower states, in our DFT code (51 atoms): 151 s on 16 vCPUs (Intel Xeon 6975P-C).", "PBEsol points that settle a saddle, and its search for lower states, in our DFT code (51 atoms): 211 s on 16 vCPUs (Intel Xeon)."]}